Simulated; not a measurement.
{"formula": "MoNiP", "space_group": "P-62m", "property": "relaxed structure and formation energy", "method": {"name": "r²SCAN", "program": "dft", "known_error": "On compounds other than oxides and halides in our tests, it missed measured formation enthalpies by 0.06 eV per atom and volumes by 1.6% on average. Its competing phases and elements may have used any of our builds. Put on one zero, their energies agreed within 0.13 meV per atom in nine of ten, but about one magnetic run in fifty ended in another state."}, "notes": ["A learned potential took the relaxation's first steps, and DFT finished it. No distortion of lower symmetry was looked for, except any that an order of spins or orbitals brings, so the crystal may be unstable against one.", "The hull is built from a list of measured and predicted phases of these elements, in the same method. Most of those were relaxed by a learned potential and then loosely by DFT, which in a few left the potential's cell as it was.", "In our tests the cohesive energies of 22 transition metals missed by 0.4 eV per atom on average, and a compound carries its elements' errors in proportion.", "The states at the Fermi level are averaged over about 0.1 eV.", "A label such as P1 counts that element's sites, in the structure's order.", "The formation energy is relative to bcc Mo, ferromagnetic fcc Ni and black P (measured enthalpies usually start from red P or else from white P, which lies higher)."], "caution": "Some of these results are doubtful; see the notes after them.", "structure": {"cell": {"a": 5.809, "c": 3.735}, "sites": [["Mo", "3f", 0.414, 0, 0], ["Ni", "3g", 0.7492, 0, 0.5], ["P", "1a", 0, 0, 0], ["P", "2d", "1/3", "2/3", 0.5]], "relaxed_in": "r²SCAN", "before_relaxation": {"source": "a measured one from the Crystallography Open Database", "space_group": "P-62m", "cell": {"a": 5.861, "c": 3.704}, "sites": [["Mo", "3f", 0.4135, 0, 0], ["Ni", "3g", 0.7497, 0, 0.5], ["P", "1a", 0, 0, 0], ["P", "2d", "1/3", "2/3", 0.5]]}}, "values": {"formation_energy_eV_per_atom": -0.579, "energy_above_hull_meV_per_atom": 0, "cohesive_energy_eV_per_atom": 5.14, "band_gap_eV": 0.0, "states_at_fermi_level_per_eV_per_atom": 0.79, "unenhanced_sommerfeld_coefficient_mJ_per_K2_per_mol_of_atoms": 1.86, "density_g_per_cm3": 8.47, "volume_Å3_per_atom": 12.13, "magnetic_order": "none", "dimensions_of_bonding": 3, "is_polar": false, "nearest_neighbours_Å": {"Ni–P": 2.22, "Mo–P": 2.41}, "neighbours": {"Mo": "5 P (1 at 2.41 and 4 at 2.56 Å), 6 Ni (2 at 2.70 and 4 at 2.81 Å) and 4 Mo at 3.03 Å [1 more P at 3.40 Å]", "Ni": "4 P (2 at 2.22 and 2 at 2.37 Å), 2 Ni at 2.52 Å and 6 Mo (2 at 2.70 and 4 at 2.81 Å) [NiP₄ tetrahedron, angles 98 to 114°]", "P1": "6 Ni at 2.37 Å and 3 Mo at 2.41 Å", "P2": "3 Ni at 2.22 Å and 6 Mo at 2.56 Å [PNi₃Mo₆ tricapped trigonal prism]"}, "lowest_mixture_of_other_formulas": [{"formula": "MoNi3P2", "space_group": "Pmc2_1", "share_of_atoms": 0.5, "formation_energy_eV_per_atom": -0.56, "structure_is_by_analogy": true}, {"formula": "Mo2NiP", "space_group": "C2/m", "share_of_atoms": 0.333, "formation_energy_eV_per_atom": -0.415, "structure_is_from": "the Materials Project"}, {"formula": "MoP", "space_group": "P-6m2", "share_of_atoms": 0.167, "formation_energy_eV_per_atom": -0.709, "structure_is_from": "the Materials Project"}], "energy_above_that_mixture_meV_per_atom": -43}, "measured": ["Measured at an unlisted temperature: a = 5.861 Å and c = 3.704 Å (Guérin and Sergent, Acta Crystallographica B, 1977; COD 9013392). The relaxed volume is 0.9% smaller. In the measured cell, the relaxed fractional coordinates put every atom within 0.01 Å of its measured place.", "Measured: band gap 0 eV (Fe2P type, a metal, no gap).", "Measured: density 8.26 g/cm³ (ordered Fe2P (C22) type, measured density).", "Measured: volume 12.24 Å³/atom (diffraction)."], "notes_on_the_results": {"notes": ["Through its 5 P, Mo shares edges with 6 Mo and 6 Ni, and corners with 10 Mo (Mo–P–Mo 120 to 140°) and 6 Ni. Through its 4 P, Ni shares edges with 6 Mo and 2 Ni, and corners with 6 Mo and 10 Ni (Ni–P–Ni 104 to 144°).", "Learned potentials relaxed some other structures of this formula and put them higher, and DFT didn't calculate them, so one may still be lower. The nearest is in space group Pnma, and is estimated to lie about 25 meV per atom higher.", "The relaxed crystal is itself among the listed phases, one from the Materials Project, and the Materials Project or the COD lists a sample in its space group.", "No lower state came from starting with parallel or opposed spins."]}, "run_times": {"relaxation_and_ground_state": ["r²SCAN single point, 11 runs: from 10 s (9 atoms, 360 k-points, light settings) to 84 s (18 atoms, 180 k-points, spin-polarised, light settings) on 4 vCPUs, summing to 7.2 min.", "r²SCAN relaxation (9 atoms, 490 k-points, 5 steps): 50 s on 4 vCPUs (Intel Xeon Platinum 8259CL).", "r²SCAN single point with band energies (9 atoms, 539 k-points, bands at 190 k-points): 34 s on 4 vCPUs (Intel Xeon).", "Together these used 35 vCPU-minutes."]}}